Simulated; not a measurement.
{"formula": "KNaNdTaO5", "space_group": "P4/nmm", "property": "point defect", "of": {"defect": "N on O's site", "site": ["O", "2c", 0.25, 0.25, 0.9664]}, "method": {"name": "HSE06 supercell at one k-point, with the atoms held where r²SCAN left them after a search in PBEsol, and corrected for its size", "program": "VASP 6.6.1, with our DFT code for the band gap and the permittivities, and pydefect 0.10.1 for the correction"}, "notes": ["Only the nearest neighbours are listed, so longer bonds may be left out.", "In such a compound of Ta, HSE06's gap may be too wide as well as too narrow, and the levels' depths err with it.", "The remaining notes are on the crystal's structure and ground state.", "Nd is calculated as trivalent, with its 4f electrons held in the core, so their moment and levels are left out. Its PAW file is pslibrary's, regenerated with an added f projector that was set by agreement with VASP.", "The gap in r²SCAN is usually too narrow, but the 4f levels that are left out, above all Pr's and Tb's, can really lie inside a wide gap, and make the real one narrower still.", "The ground state's values with spin–orbit coupling are our DFT code's without it, plus the changes that VASP finds in r²SCAN, since our DFT code can't add it with our PAW files that hold 4f electrons in the core."], "caution": "Some of these results are doubtful; see the notes after them.", "structure": {"origin_choice": 2, "cell": {"a": 5.742, "c": 8.246}, "sites": [["K", "2a", 0.75, 0.25, 0], ["Na", "2c", 0.25, 0.25, 0.2409], ["Nd", "2b", 0.75, 0.25, 0.5], ["Ta", "2c", 0.25, 0.25, 0.7431], ["O", "2c", 0.25, 0.25, 0.9664], ["O", "8j", 0.0201, 0.0201, 0.6726]], "relaxed_in": "r²SCAN", "starting_structure": "a calculated one from the Materials Project"}, "values": {"host_band_gap_eV": 4.97, "stable_charges": null, "transition_levels": [{"charges": "+2/0", "above_valence_band_eV": null, "below_conduction_band_eV": null}, {"charges": "0/-1", "above_valence_band_eV": 1.88, "below_conduction_band_eV": 3.09}]}, "ground_state": {"method": "r²SCAN", "program": "our DFT code", "energy_above_hull_meV_per_atom": 0, "magnetic_order_without_4f_moments": "none"}, "notes_on_the_results": {"notes": ["Charges from +3 to −1 were calculated, in a supercell of 72 atoms whose images lie 11.5 Å apart. There, at one mean-value k-point, away from Γ, VASP relaxed 17 defect structures with PBEsol, and then, with r²SCAN, the best at each charge that the defect held. A relaxation stops, often at its first step in the second functional, once it is predicted to gain under 4 meV more in the first or 8 meV in the second, and that gain is counted. One that runs out of steps may have up to 50 meV left. The size correction (after Kumagai and Oba) uses a static permittivity of 11.9 to 12.9 by axis. Of two sites it is on the one that is lowest at a charge of −1, by 0.04 eV in PBEsol. Its other charges were started only there, and on another site its levels may differ.", "VASP then ran HSE06 on four of the defect's structures and on the perfect cell, with the atoms held. Those are the states that were stable in r²SCAN or might become so, and the hybrid hasn't tested any other charge. The valence-band top is the perfect cell's highest level, moved by r²SCAN's step from its k-point to the true top, and the gap of 5.0 eV is HSE06's by our DFT code. These values leave out spin–orbit coupling, which hardly changes the ground state's gap. The 4f electrons of Nd are held in the core, so any band edge, level or trapping that they would bring is left out.", "The study in r²SCAN has these doubts. The closed shell at a charge of +1 came out unstable beside a stable open one, from whose structure it wasn't started. So a lower form or spin of it may have been missed, and its energy and levels aren't settled. The hybrid ran only on its structures, so a level beside a charge of +1 isn't settled here either.", "As the Fermi level rises through the gap, the defect's charge seems to go from +2 to 0, then −1. (+2/0) isn't settled, and came out 1.76 eV above the valence-band top and 3.21 eV below the conduction-band bottom. It takes more than one electron at once (negative U), and there the charge +1 lies 0.12 eV higher. (0/−1) lies 1.88 eV above the valence-band top and 3.09 eV below the conduction-band bottom.", "Counting from the valence-band top, the study from r²SCAN's energies, in the same gap, has (+2/0) at 1.49 eV; (0/−1) at 1.91 eV. Not all of that study's levels are settled.", "At a charge of −1, it has 1 Ta at 1.83 Å, where O had 1 Ta at 1.84 Å. At a charge of 0, with one unpaired electron and 73% of the atoms' spin on one N, it has 1 Ta at 1.93 Å and 1 Na at 2.32 Å, where O had 1 Ta at 1.84 Å and 1 Na at 2.26 Å. At a charge of +2, with one unpaired electron and 94% of the atoms' spin on one N and one O, it has 1 O at 1.38 Å and 1 Ta at 2.02 Å, where O had 1 Ta at 1.84 Å, and lies 0.6 Å off the site, and one O atom has moved 1.6 Å towards the defect's site."], "on_the_method": {"known_error": "Only two deep acceptors' levels were checked, which were 0.06 and 0.13 eV deeper than measured."}}, "run_times": {"this_property": ["Our DFT code, r²SCAN single point (18 atoms, 36 k-points): 5 s on 4 vCPUs (AMD EPYC).", "Our DFT code, HSE06 single point (18 atoms, 32 k-points): 19 s on 16 vCPUs (AMD EPYC).", "Our DFT code, r²SCAN single point with band energies (18 atoms, 64 k-points, bands at 4 k-points): 15 s on 4 vCPUs (Intel Xeon).", "Our DFT code, r²SCAN DFPT Γ-point phonons, permittivity and Born charges with their ground state (18 atoms, 36 k-points): 2.6 min on 16 vCPUs (AMD EPYC).", "pydefect, finite-size charge corrections, 21 runs: 2 to 3 s each on 4 vCPUs, summing to 49 s.", "Its runs, timed or not, include those on the perfect crystal, and the semilocal search for the defect's structures."]}}